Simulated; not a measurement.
{"formula": "Tl2WI2Cl4", "space_group": "C2/m", "property": "refractive index and optical absorption", "method": {"name": "r²SCAN+U+rVV10 by independent particles, moved to HSE06's gap, without excitons, local fields, phonons or spin–orbit coupling", "program": "dft", "known_error": "We have no test on magnets, and in our tests on 54 other crystals with direct gaps over 1.2 eV, it missed the refractive index measured below the gap by 3% on average."}, "notes": ["Spin–orbit coupling, which is left out, may change the gap and this spectrum.", "The onsets share the error of HSE06's gap. In our one test on a magnet of a 4d or 5d metal HSE06's gap was about 2 eV wider than the measured one, and in 44 magnetic insulators of 3d metals it missed by 0.7 eV on average.", "The remaining notes are on the crystal's structure and ground state.", "The magnetic orders were compared without spin–orbit coupling, which is strong on W, and can change which is lowest.", "r²SCAN+U+rVV10 can choose the wrong magnetic order, or give one to a crystal that really has none."], "caution": "Some of these results are doubtful; see the notes after them.", "values": {"refractive_index_at_long_wavelengths": 2.29, "electronic_permittivity": 5.24, "refractive_index_at_589_nm": 2.45, "refractive_index_at_589_nm_by_polarisation": {"perpendicular to the bc plane": 2.37, "along b": 2.47, "along c": 2.49}, "birefringence_at_long_wavelengths": 0.089, "birefringence_at_589_nm": 0.121, "abbe_number": null, "onset_of_direct_absorption_at_1_per_μm_eV": 2.99, "onset_above_band_gap_eV": 1.85, "onset_of_direct_absorption_at_10_per_μm_eV": 3.22, "direct_absorption_at_589_nm_per_μm": 0.9, "efficiency_of_an_ideal_solar_cell_0.5_μm_thick_by_direct_absorption_percent": 6.0}, "structure": {"cell": {"a": 13.191, "b": 7.012, "c": 7.106, "beta": 123.25}, "sites": [["Tl", "4i", 0.2478, 0, 0.7961], ["W", "2a", 0, 0, 0], ["I", "4i", 0.2515, 0, 0.3045], ["Cl", "8j", 0.0209, 0.2392, 0.7862]], "relaxed_in": "r²SCAN+U+rVV10 (U = 3 eV on W)", "starting_structure": "a calculated one from the Alexandria database"}, "ground_state": {"method": "r²SCAN+U+rVV10", "program": "dft", "energy_above_hull_meV_per_atom": 10, "magnetic_order": "antiferromagnetic"}, "notes_on_the_results": {"notes": ["Every transition is moved down by 0.03 eV, which makes the least direct gap 1.35 eV, as in HSE06. The band gap in HSE06 is 1.15 eV, and without phonons nothing is absorbed between the two.", "The transition across r²SCAN+U+rVV10's least direct gap is forbidden or nearly so: its Kane energy 2|p|²/m is under 0.01 eV. The first transition at that point whose mean Kane energy is 1 eV or more lies 1.69 eV higher.", "Direct absorption that is under 1 per μm, but can still matter in a thick piece, begins at the least direct gap of 1.35 eV.", "Some polarisation reaches 1 per μm at 2.03 eV, but from 2.28 to 2.49 eV none does, and only at 3.12 eV do they all. The first polarisation lies at 26° from c and the last along b, 90° apart. In between, the strongest absorption falls back to 0.82 per μm, at 2.45 eV.", "Up to 8 eV, the mean ε₂, smoothed by 0.1 eV, has a peak of 8.4 at 4.4 eV.", "Light of 589 nm lies above the direct gap, so the index there is the real part of a complex one, which we haven't tested and which can change fast with the wavelength. The mean index rises by 0.1281 from 656 to 486 nm, for an Abbe number of 11.3, which doesn't count, since the crystal absorbs at or near those wavelengths.", "Sunlight (AM1.5G) offers 42.7 mA/cm² above the band gap of 1.15 eV, of which a film 500 nm thick on a mirror, with no reflection at its front, absorbs 8.1 by direct transitions. With only the radiative loss of a perfect absorber with that gap, a film's efficiency would be 6.0%.", "In a magnet one shift for all transitions is crude, and those within an ion's own shell, which colour many such crystals, are missing. With Tl, spin–orbit coupling could lower the edge by anything from almost nothing to about 1.2 eV, and no value from this spectrum is corrected for that. If p, d or f levels of Tl, W and I form a band edge, spin–orbit coupling mixes them, which can brighten a weak or forbidden transition, though not one that parity forbids, and can shrink the spread between polarisations.", "A weaker band lies below the main absorption, and the onset at 1 per μm may be either's.", "The remaining notes are on the crystal's structure and ground state.", "The gap in r²SCAN+U+rVV10 may be too narrow, but a U on Mo or W can also open a gap in a crystal that is really a metal."]}, "run_times": {"this_property": ["HSE06 single point with band energies (18 atoms, 18 k-points, bands at 6 k-points, spin-polarised): 73 s on 16 vCPUs (Intel Xeon).", "HSE06 single point with band energies (18 atoms, 18 k-points, bands at 6 k-points, spin-polarised): 59 s on 32 vCPUs (Intel Xeon).", "PBEsol+U single point, 2 runs (18 atoms, 4 k-points, spin-polarised): 11 to 12 s each on 4 vCPUs (Intel Xeon).", "PBEsol+U search for the lowest filling of the orbitals (18 atoms, 4 k-points, spin-polarised, light settings): 2.3 min on 4 vCPUs (Intel Xeon).", "r²SCAN+U+rVV10 single point with independent-particle optics (18 atoms, 72 k-points, 208 bands, k·p interpolation between the k-points, spin-polarised): 2.1 min on 16 vCPUs (Intel Xeon).", "r²SCAN+U+rVV10 single point with independent-particle optics (18 atoms, 72 k-points, 1 k-point for the optics, 39 empty bands, spin-polarised): 34 s on 16 vCPUs (AMD EPYC).", "Together these used 1.7 vCPU-hours."]}}